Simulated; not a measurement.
{"formula": "SnO", "space_group": "Pca2_1", "property": "band gap", "method": {"name": "HSE06, without phonons or spin–orbit coupling, but for the values that name the coupling", "program": "our DFT code", "known_error": "In our tests on 31 oxides and halides of Zn, Cd, Ga, In, Ge, Sn or Sb, HSE06's gap was nearly always narrower than the measured one, by 0.55 eV on average."}, "notes": ["HSE06's band edges were sought on its k-mesh, at points where the ground state's bands lie at or near their edges, and where its own levels pointed to a narrower gap. So a place that symmetry doesn't fix is usually taken from those bands, and is only rough.", "The change that spin–orbit coupling makes to the gap is from HSE06 made self-consistent with it.", "Coordinates of k are in the reciprocal axes of the conventional cell."], "caution": "The crystal's structure or ground state is in some doubt; see the notes after the results.", "structure": {"cell": {"a": 5.343, "b": 5.617, "c": 5.07}, "sites": [["Sn", "4a", 0.0211, 0.2296, 0], ["O", "4a", 0.1267, 0.1008, 0.3729]], "relaxed_in": "r²SCAN+rVV10", "starting_structure": "a calculated one from the Alexandria database"}, "values": {"band_gap_eV": 2.26, "gap_type": "indirect", "valence_top_at": "near k = (0.16, 0, 0)", "conduction_bottom_at": "near k = (0.41, 0.5, 0.34)", "least_direct_gap_eV": 2.77, "least_direct_gap_at": "near k = (0.04, 0.11, 0)", "band_gap_with_spin_orbit_eV": 2.21, "least_direct_gap_with_spin_orbit_eV": 2.73}, "measured": ["Measured on SnO (P4/nmm): band gap 0.7 eV (indirect, optical absorption).", "Measured on SnO (P4/nmm): band gap 0.7 eV.", "Measured on SnO (P4/nmm): smallest direct gap 2.27 eV."], "ground_state": {"method": "r²SCAN+rVV10", "program": "our DFT code", "energy_above_hull_meV_per_atom": 59, "band_gap_eV": 1.87, "band_gap_with_spin_orbit_eV": 1.82, "magnetic_order": "none"}, "repeats": [{"of": "relaxation and ground state", "report": ["VASP relaxed SnO again in r²SCAN+rVV10, from our DFT code's structure but with its own starting spins, with VASP's own PAW files and energies of the elements. Our DFT code's values are in brackets.", "It has space group Pca2_1, with a = 5.349 Å (5.343 Å), b = 5.634 Å (5.617 Å), c = 5.071 Å (5.070 Å), and no atom shifted by more than 0.007 Å within the cell.", "Formation energy: −1.409 eV per atom (−1.406).", "Volume: 19.10 Å³ per atom (19.02).", "Gap in HSE06: 2.28 eV (2.26).", "Gap in r²SCAN+rVV10: 1.89 eV (1.87).", "For the gap, VASP ran HSE06 on a coarse k-mesh. Its gap is corrected by the change in our DFT code's from that mesh to the ground state's, which is under 0.01 eV."], "run_times": {"this_calculation": ["The learned potential PET-OMat, finite-difference Hessian to precondition DFT's relaxation, 2 runs (8 atoms): 9 to 10 s each on 4 vCPUs (AMD EPYC).", "Our DFT code, HSE06 single point with band energies (8 atoms, 3×3×3 k-mesh, bands at 3 k-points): 11 s on 16 vCPUs (AMD EPYC)."]}}], "notes_on_the_results": {"notes": ["The remaining notes are on the crystal's structure and ground state.", "Another structure of this formula, a measured one (COD 1100021) in space group P4/nmm, lies 20 meV per atom below the crystal."]}, "run_times": {"this_property": ["Our DFT code, HSE06 single point with band energies, 2 runs (8 atoms): 16 s (36 k-points, bands at 3 k-points) and 23 s (54 k-points, bands at 7 k-points) on 16 vCPUs (AMD EPYC).", "Our DFT code, HSE06+SOC single point with band energies (8 atoms, 36 k-points, bands at 3 k-points): 93 s on 16 vCPUs (AMD EPYC).", "Together these used 35 vCPU-minutes."]}}